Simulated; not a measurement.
{"title": "Diffusion of Mn through ZrSi₂, as an interstitial", "series": ["Guests in ZrSi₂, between the sites", "Mn in silicides, between the sites"], "method": "Plane-wave PAW DFT in our DFT code, in a neutral periodic cell of the ideal crystal, of fixed size, at 0 K, with no zero-point energy or spin–orbit coupling. The learned potentials PET-MAD-S 1.6 and PET-OMat-S 1.0 proposed starting structures, and give none of the values. r²SCAN relaxed them with quicker settings: a 2×2×2 k-mesh, a smearing of 0.2 eV, coarser grids, larger cores for a host's late metals, and plane waves that fade out around 390 eV. r²SCAN's energies are single points at those structures, on a 5×5×5 mesh (interpolated from a coarser one) with that cutoff at 510 eV and a search for lower electronic and magnetic states, and are extrapolated from a smearing of 0.1 eV to none. PBEsol, RPBE and optB86b-vdW gave single points on the coarse mesh, with spin only where r²SCAN has moments and with those structures stretched to each one's own lattice, and take r²SCAN's correction for the mesh.", "search": "As the barrier was high, each potential led a search of its own. In the one that is kept, the potential found 17 forms and tried 92 paths between them. Over both, r²SCAN made 39 relaxations, screened the saddles that could matter by single points, and made 25 climbing-image elastic bands, from bent starts. No saddle's vibrations were calculated. The search lets the guest push out a host atom that stays near, but adds no other defect to the ideal crystal. This is diffusion through the perfect lattice, while in a real film grain boundaries are often much faster.", "definitions": "The migration barrier is the highest saddle of the lowest path found on which the guest can travel without end, over the defect's lowest form. The highest saddle over the guest's own element is the solution energy plus the barrier. The guest comes from face-centred cubic Mn (not the measured α phase), begun antiferromagnetic, whose atoms' moments, in μB, are 3.7 in r²SCAN, 0.8 in PBEsol, 2.1 in RPBE and 1.3 in optB86b-vdW. A relaxation volume is by how much the defect would swell the crystal at a fixed shape (which the bulk modulus also assumes), and directions are on the conventional cell's three axes.", "known_errors": "Interstitials' barriers in compounds haven't been checked against measurements. In tests, a final mesh 1.6 times as dense moved 9 barriers by 0.01 eV on average (0.4% of their size, and 0.03 eV at most), and 21 vacancies' formation energies by 0.03 eV on average (1.4% of their size, and 0.13 eV at most). Cells of twice the size moved 14 barriers by 0.09 eV on average (3.0% of their size, and 0.39 eV at most), and 12 vacancies' formation energies by 0.07 eV on average (2.3% of their size, and 0.29 eV at most). VASP in our DFT code's place moved 7 barriers by 0.01 eV on average (0.3% of their size, and 0.02 eV at most), and 4 vacancies' formation energies by 0.01 eV on average (0.3% of their size, and 0.02 eV at most). The search can miss a lower path or form. Of 53 routes that a test searched again, twice as hard and with other potentials, 4 ended with a saddle or a resting form over 0.1 eV lower, and 2 with one that much higher, by up to 23% of the barrier. ", "host": {"name": "ZrSi₂", "structure": "ZrSi₂ type (C49)", "space_group": "Cmcm (63)", "r²SCAN lattice constants, Å": [3.688, 14.868, 3.666], "r²SCAN bulk modulus, GPa": 133, "supercell": "120 sites, at least 13.93 Å from their images", "formation energy, eV per atom": {"r²SCAN": -0.66, "PBEsol": -0.76, "RPBE": -0.63, "optB86b-vdW": -0.67}, "r²SCAN mean Bader charges, e": {"Zr": 1.44, "Si": -0.72}, "r²SCAN chemical potentials, in eV from the pure elements'": {"Zr-rich (where Si vacancies cost nothing)": {"Zr": -0.4, "Si": -0.79}, "Si-rich": {"Zr": -1.99, "Si": 0.0}}}, "values": {"migration barrier, eV": {"r²SCAN": 3.46, "PBEsol": 4.03, "RPBE": 3.65, "optB86b-vdW": 3.95}, "solution energy, eV": {"r²SCAN": -0.26, "PBEsol": -0.59, "RPBE": -0.49, "optB86b-vdW": -0.52}, "highest saddle over the guest's own element, eV": {"r²SCAN": 3.2, "PBEsol": 3.44, "RPBE": 3.16, "optB86b-vdW": 3.43}, "directions": "That barrier is for travel within the (0 1 0) plane or any equivalent.", "migration barrier in all three dimensions (an upper bound), eV": {"r²SCAN": 5.61, "PBEsol": 5.55, "RPBE": 5.34, "optB86b-vdW": 5.29}, "agreement": "r²SCAN, PBEsol, RPBE and optB86b-vdW put the migration barrier from 3.46 to 4.03 eV, a spread of 16% of r²SCAN's value."}, "rates": {"about": "Each is log₁₀ of a rate in s⁻¹, as ν exp(−E/kT) with that functional's energy. ν is 7.2 THz, the frequency in a sine-shaped well of the limiting hop's r²SCAN height, length and mass. That leaves out the entropy and the number of equivalent hops, which can add two or more decades, and an error of 0.1 eV is 0.75 decades at 400 °C.", "one interstitial's passages over the highest saddle": {"100 °C": {"r²SCAN": -33.9, "PBEsol": -41.6, "RPBE": -36.4, "optB86b-vdW": -40.4}, "400 °C": {"r²SCAN": -13.1, "PBEsol": -17.3, "RPBE": -14.5, "optB86b-vdW": -16.7}, "800 °C": {"r²SCAN": -3.4, "PBEsol": -6.1, "RPBE": -4.3, "optB86b-vdW": -5.7}}}, "the lowest form, in r²SCAN": {"form": "The guest lies off the sites, 1.99 Å from the nearest.", "guest's nearest atoms' distances, Å": {"Si": [2.21, 2.21, 2.21, 2.21, 2.23]}, "guest's Bader charge, e": -0.67, "guest's Bader volume, Å³": 12.5, "guest's moment, μB": 0.0, "relaxation volume, Å³": 10.5, "atoms around the guest (x y z from it, Å)": "Si 0.00 0.83 2.05; Si 0.00 0.83 -2.05; Si -2.05 0.84 0.00; Si 2.05 0.84 0.00; Si 0.00 -2.23 0.00; Zr 0.00 2.91 0.00; Zr 1.86 -1.35 -1.86; Zr -1.86 -1.35 -1.86; Zr -1.86 -1.35 1.86; Zr 1.86 -1.35 1.86"}, "the highest saddle, in r²SCAN": {"on a hop in which": "an atom of Si moves 2.04 Å and the guest moves 1.94 Å", "guest's nearest atoms' distances, Å": {"Si": [2.32, 2.34, 2.45, 2.57, 3.0], "Zr": [2.68, 2.72, 2.92]}, "guest's Bader charge, e": 0.11, "guest's Bader volume, Å³": 13.2, "guest's moment, μB": 3.06, "relaxation volume, Å³": 16.1, "atoms around the guest (x y z from it, Å)": "Si 1.13 0.57 1.94; Si -0.78 1.34 -1.75; Si 1.39 0.50 -1.95; Si 0.99 -2.37 -0.06; Zr -0.78 -1.71 1.91; Zr -0.79 -1.62 -2.04; Zr 1.11 2.70 -0.09; Si 2.96 0.51 -0.02; Si -2.51 0.47 1.73; Si -2.55 -2.36 -0.06; Si -2.89 0.43 -1.89"}, "path": {"about": "Energies here are r²SCAN's with the quicker settings, over form A, which is the lowest with the final ones. These hops can be repeated without end, and each round advances the guest by 3.69 Å along [1 0 0] on average.", "forms": {"A": {"energy, eV": 0.0, "form": "The guest lies off the sites, 1.99 Å from the nearest."}, "B": {"energy, eV": 3.04, "form": "The guest is on a site of Si, 0.24 Å from its centre. An atom of Si lies off the sites, 2.25 Å from the guest."}}, "hops": [{"from": "A", "to": "B", "in which": "an atom of Si moves 2.04 Å and the guest moves 1.94 Å", "top, eV": 3.46}, {"from": "B", "to": "A", "in which": "an atom of Si moves 2.04 Å and the guest moves 1.94 Å", "top, eV": 3.46}]}, "run_times": ["r²SCAN relaxation of the perfect supercell, in our DFT code (120 atoms): 83 s on 16 vCPUs (AMD EPYC).", "r²SCAN single points at the full cutoff, on the fine mesh with a search for lower electronic states, and on the coarse mesh, in our DFT code, 6 runs (120 to 121 atoms): 30 to 48 s each on one H100.", "single points in PBEsol, RPBE, optB86b-vdW, in our DFT code, 2 runs (120 to 121 atoms): 12 to 100 s each on one H100.", "relaxations of a reference crystal or molecule in each functional, in our DFT code, 8 runs (2 to 8 atoms): 6 to 105 s each on 8 vCPUs (AMD EPYC, AMD EPYC 9755).", "a search for forms and paths with the learned potential PET-MAD-S 1.6, which only proposes structures (121 atoms): 1,762 s on 8 vCPUs (Intel Xeon).", "a stretch of the search for the lowest path, which is many r²SCAN relaxations and elastic bands, in our DFT code, 2 runs (121 atoms): 873 to 1,336 s each on one H100.", "a search for forms and paths with the learned potential PET-OMat-S 1.0, which only proposes structures (121 atoms): 940 s on 8 vCPUs (AMD EPYC)."]}